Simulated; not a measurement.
{"formula": "PtAu2In6", "space_group": "Immm", "property": "optical response and colour of a metal", "method": {"name": "r²SCAN", "program": "dft", "known_error": "In our tests on 21 metals, its reflectance near 633 nm missed the measured one by 4 percentage points in the median, but by 19 to 28 in copper, TiN and AuAl₂, and in an earlier test by 38 in VN."}, "notes": ["The spectrum is that of independent particles, without local fields or spin–orbit coupling. The free electrons' damping isn't calculated, but taken as 0.1 eV. The transitions between bands are smeared by 0.1 eV, and their lifetimes, which would smooth peaks and dips, are left out.", "A reflectance is a flat surface's at normal incidence, and the colour is that of its mirror reflection in daylight. They and ε are means over polarisations. The film is free-standing and has that mean ε, and the sunlight is AM1.5G. The sphere is far smaller than the wavelength, and a value for a range is a mean over photon energy. The dip is the lowest clear local minimum from 390 to 750 nm, and its place is only rough.", "r²SCAN puts the filled d bands of Au too high, so any transitions from them begin too low, in a true metal by some tenths of an eV.", "The lowest plasmon is taken as the first energy at which ε₁ rises through zero with an ε₂ under 2, or under 5 if that zero is sharp. The strongest peak of energy loss can lie far higher. Over 8 eV ε₁ often grazes zero, so the plasmon can be many eV wide, and another zero could have counted. Its energy hasn't been tested against measurement."], "values": {"unscreened_plasma_energy_of_free_electrons_eV": 7.35, "least_unscreened_plasma_energy_over_polarisations_eV": 7.18, "polarisation_of_plasmon_and_onset": "none, as they are those of the mean ε", "lowest_plasmon_eV": 10.85, "interband_onset_eV": null, "reflectance_percent": {"450 nm": 73, "550 nm": 57, "633 nm": 55, "650 nm": 58}, "permittivity_at_633_nm": {"ε1": -4.4, "ε2": 13}, "dip_in_reflectance": {"wavelength_nm": 600, "reflectance_percent": 51}, "interband_ε2": {"0.5 eV": 43, "0.75 eV": 31, "1 eV": 23, "1.25 eV": 16, "1.5 eV": 11, "2 eV": 13, "3 eV": 9.4, "5 eV": 4.4}, "plasmonic_quality_−ε1/ε2_at_633_nm": 0.34, "colour_CIELAB": {"L*": 80, "a*": 1, "b*": -13, "C*": 13}, "sunlight_absorbed_by_an_opaque_piece_percent": 26, "daylight_through_a_10_nm_film_percent": 22, "width_of_hyperbolic_range_eV": 0.0, "absorption_of_a_small_sphere_in_water_um2_per_um3": {"400 to 700 nm": 13, "700 to 1350 nm": 3.8}, "mean_interband_ε2_from_800_to_2500_nm": 23}, "structure": {"cell": {"a": 4.596, "b": 6.503, "c": 13.797}, "sites": [["Pt", "2a", 0, 0, 0], ["Au", "4i", 0, 0, 0.3336], ["In", "4h", 0, 0.2579, 0.5], ["In", "8l", 0, 0.246, 0.1636]], "relaxed_in": "r²SCAN", "starting_structure": "a guess, made by putting other elements into another crystal's structure, and relaxing or resizing it with learned potentials"}, "ground_state": {"method": "r²SCAN", "program": "dft", "energy_above_hull_meV_per_atom": 0, "magnetic_order": "none"}, "notes_on_the_results": {"notes": ["The free electrons' plasma energy is 7.35 eV (7.5 along a, 7.2 along b and 7.4 along c). With the transitions between bands, the lowest plasmon lies at 10.85 eV, where the mean ε₁ rises through zero and ε₂, with the free electrons' part, is 1.3.", "Up to 8 eV, the mean ε₂ of the transitions between bands has a local peak of 24 at 2.4 eV. It is already over 1 at 0.3 eV, the lowest energy that is looked at, so no onset is given. A clear window, in which it stays under 1 just above the plasmon, is looked for only where the plasmon lies under 5 eV.", "Between 0.5 and 5 eV, a small sphere of it in water absorbs with its most prominent peak at 1.95 eV, where its cross-section for each volume is 16 μm² per μm³ and ε is −4.8 + 12i. By 5 eV that cross-section has risen further, to 119. The sphere's plasmon needs ε₁ near −3.5 and a small ε₂.", "From 2.12 eV to 2.21 eV, ε₁ is negative for one polarisation and positive for another. But to count as hyperbolic it has to be larger in size than ε₂ in both, and no such range is 0.05 eV wide. Within that stretch it comes nearest at 2.16 eV, where ε is −1.5 + 19i along a, 0.31 + 18i along b and 0.58 + 18i along c."]}, "run_times": {"this_property": ["r²SCAN single point with independent-particle optics (9 atoms, 320 k-points, 64 empty bands, k·p interpolation between the k-points): 16 min on 16 vCPUs (AMD EPYC)."]}}